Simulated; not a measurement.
{"series": "recombinative desorption, as the strain changes (reaction: Cl* + H* → HCl(g); crystal: Si; face: (001)-2×1; cover of the other sites: none; at the two atoms of one dimer (Si–Cl and Si–H))", "what_changes": "the strain", "about": "These values are gathered from the members' own records, and the series may have further members that aren't given here. A pair of members is compared in the methods that have both. The methods disagree on it if two put it in opposite orders, each by more than any stated margin, and it's otherwise too close to tell if one is within that margin. Signs are counted likewise. A percentage is null where the mean size is within the margin. Agreement between methods doesn't show that they're right.", "quantities": [{"quantity": "the largest rise on the whole way from the reactants to the products, any desorption included, in eV", "methods_and_checks": ["Plane-wave PAW DFT on slabs in the DFT code, with no zero-point terms. A learned potential proposed the structures, r²SCAN+rVV10 converged them, and any other method is a single point on those. This sort of step missed our check against measurements. Against 6 measured barriers to the desorption of H₂ from Si, Ge and diamond, and of HCl and HBr from Ge, with zero-point terms added and the lowest of our mechanisms for each, r²SCAN+rVV10 was off by 0.33 eV on average (15% of their mean size), and too high in 4. On the same structures the error was 0.34 eV (15%) in HSE06-D3(BJ), 0.43 eV (19%) in rev-vdW-DF2, 0.49 eV (21%) in RPBE. Of 8 differences over 0.3 eV between those cases, r²SCAN+rVV10 had the right sign in 8, and was off by 0.63 eV (39%) on average. Most of the references rest on desorption peaks with an assumed prefactor, and are uncertain by about 15%. The largest misses, on diamond, are each for one mechanism. RPBE has no dispersion term, so can put a state that dispersion binds, as it does a large adsorbed molecule, far too high. The methods' agreement is therefore also counted without it."], "members": [{"member": "strained by −3.0% in its plane", "note": "No saddle was found.", "r²SCAN+rVV10": 2.85, "HSE06-D3(BJ)": 2.79, "rev-vdW-DF2": 2.59, "RPBE": 2.22}, {"member": "strained by −1.5% in its plane", "note": "No saddle was found.", "r²SCAN+rVV10": 2.89, "HSE06-D3(BJ)": 2.82, "rev-vdW-DF2": 2.62, "RPBE": 2.27}, {"member": "none", "note": "No saddle was found.", "r²SCAN+rVV10": 2.92, "HSE06-D3(BJ)": 2.85, "rev-vdW-DF2": 2.66, "RPBE": 2.31}, {"member": "strained by +1.5% in its plane", "note": "No saddle was found. Its own record lists a doubt.", "r²SCAN+rVV10": 2.95, "HSE06-D3(BJ)": 2.86, "rev-vdW-DF2": 2.68, "RPBE": 2.42}, {"member": "strained by +3.0% in its plane", "note": "No saddle was found. Its own record lists a doubt. In one of its states a bare dimer is flat, and the methods disagree on what that costs.", "r²SCAN+rVV10": 2.94, "HSE06-D3(BJ)": 2.92, "rev-vdW-DF2": 2.79, "RPBE": 2.49}], "agreement": {"margin": 0.03, "all methods but RPBE": {"on_each_member's_sign": {"agree": 5, "disagree": 0}, "on_each_pair's_order": {"agree": 5, "disagree": 0, "too_close_to_tell": 5}}, "all methods": {"on_each_member's_sign": {"agree": 5, "disagree": 0}, "on_each_pair's_order": {"agree": 5, "disagree": 0, "too_close_to_tell": 5}}, "HSE06-D3(BJ) against r²SCAN+rVV10": {"on_each_member's_sign": {"agree": 5, "disagree": 0}, "on_each_pair's_order": {"agree": 5, "disagree": 0, "too_close_to_tell": 5}, "mean_difference": -0.062, "mean_absolute_difference_as_percent_of_the_mean_size": 2.1, "mean_absolute_difference_in_changes_between_members_as_percent_of_their_mean_size": 60.0}, "rev-vdW-DF2 against r²SCAN+rVV10": {"on_each_member's_sign": {"agree": 5, "disagree": 0}, "on_each_pair's_order": {"agree": 5, "disagree": 0, "too_close_to_tell": 5}, "mean_difference": -0.242, "mean_absolute_difference_as_percent_of_the_mean_size": 8.3, "mean_absolute_difference_in_changes_between_members_as_percent_of_their_mean_size": 100.0}, "RPBE against r²SCAN+rVV10": {"on_each_member's_sign": {"agree": 5, "disagree": 0}, "on_each_pair's_order": {"agree": 6, "disagree": 0, "too_close_to_tell": 4}, "mean_difference": -0.568, "mean_absolute_difference_as_percent_of_the_mean_size": 19.5, "mean_absolute_difference_in_changes_between_members_as_percent_of_their_mean_size": 180.0}}}, {"quantity": "the reaction energy, in eV", "methods_and_checks": ["Plane-wave PAW DFT on slabs in the DFT code, with no zero-point terms. A learned potential proposed the structures, r²SCAN+rVV10 converged them, and any other method is a single point on those. This sort of step missed our check against measurements. Against 6 measured barriers to the desorption of H₂ from Si, Ge and diamond, and of HCl and HBr from Ge, with zero-point terms added and the lowest of our mechanisms for each, r²SCAN+rVV10 was off by 0.33 eV on average (15% of their mean size), and too high in 4. On the same structures the error was 0.34 eV (15%) in HSE06-D3(BJ), 0.43 eV (19%) in rev-vdW-DF2, 0.49 eV (21%) in RPBE. Of 8 differences over 0.3 eV between those cases, r²SCAN+rVV10 had the right sign in 8, and was off by 0.63 eV (39%) on average. Most of the references rest on desorption peaks with an assumed prefactor, and are uncertain by about 15%. The largest misses, on diamond, are each for one mechanism. RPBE has no dispersion term, so can put a state that dispersion binds, as it does a large adsorbed molecule, far too high. The methods' agreement is therefore also counted without it."], "members": [{"member": "strained by −3.0% in its plane", "r²SCAN+rVV10": 2.85, "HSE06-D3(BJ)": 2.79, "rev-vdW-DF2": 2.59, "RPBE": 2.22}, {"member": "strained by −1.5% in its plane", "r²SCAN+rVV10": 2.89, "HSE06-D3(BJ)": 2.82, "rev-vdW-DF2": 2.62, "RPBE": 2.27}, {"member": "none", "r²SCAN+rVV10": 2.92, "HSE06-D3(BJ)": 2.85, "rev-vdW-DF2": 2.66, "RPBE": 2.31}, {"member": "strained by +1.5% in its plane", "note": "Its own record lists a doubt.", "r²SCAN+rVV10": 2.95, "HSE06-D3(BJ)": 2.86, "rev-vdW-DF2": 2.68, "RPBE": 2.36}, {"member": "strained by +3.0% in its plane", "note": "Its own record lists a doubt. In one of its states a bare dimer is flat, and the methods disagree on what that costs.", "r²SCAN+rVV10": 2.94, "HSE06-D3(BJ)": 2.92, "rev-vdW-DF2": 2.79, "RPBE": 2.49}], "agreement": {"margin": 0.03, "all methods but RPBE": {"on_each_member's_sign": {"agree": 5, "disagree": 0}, "on_each_pair's_order": {"agree": 5, "disagree": 0, "too_close_to_tell": 5}}, "all methods": {"on_each_member's_sign": {"agree": 5, "disagree": 0}, "on_each_pair's_order": {"agree": 5, "disagree": 0, "too_close_to_tell": 5}}, "HSE06-D3(BJ) against r²SCAN+rVV10": {"on_each_member's_sign": {"agree": 5, "disagree": 0}, "on_each_pair's_order": {"agree": 5, "disagree": 0, "too_close_to_tell": 5}, "mean_difference": -0.062, "mean_absolute_difference_as_percent_of_the_mean_size": 2.1, "mean_absolute_difference_in_changes_between_members_as_percent_of_their_mean_size": 60.0}, "rev-vdW-DF2 against r²SCAN+rVV10": {"on_each_member's_sign": {"agree": 5, "disagree": 0}, "on_each_pair's_order": {"agree": 5, "disagree": 0, "too_close_to_tell": 5}, "mean_difference": -0.242, "mean_absolute_difference_as_percent_of_the_mean_size": 8.3, "mean_absolute_difference_in_changes_between_members_as_percent_of_their_mean_size": 100.0}, "RPBE against r²SCAN+rVV10": {"on_each_member's_sign": {"agree": 5, "disagree": 0}, "on_each_pair's_order": {"agree": 6, "disagree": 0, "too_close_to_tell": 4}, "mean_difference": -0.58, "mean_absolute_difference_as_percent_of_the_mean_size": 19.9, "mean_absolute_difference_in_changes_between_members_as_percent_of_their_mean_size": 156.0}}}]}